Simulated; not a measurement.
{"formula": "Li2PaF6", "space_group": "P-31m", "property": "refractive index and optical absorption", "method": {"name": "r²SCAN by independent particles, moved to HSE06's gap, without excitons, local fields, phonons or spin–orbit coupling", "program": "dft", "known_error": "We have no test on magnets, and in our tests on 54 other crystals with direct gaps over 1.2 eV, it missed the refractive index measured below the gap by 3% on average."}, "notes": ["Spin–orbit coupling, which is left out, splits a partly filled f shell, and may change the gap and this spectrum markedly.", "The onsets share the error of HSE06's gap. We have no test on such magnets, and in our tests on four magnetic dioxides of actinides HSE06 missed the measured gap by 0.3 eV on average.", "The remaining notes are on the crystal's structure and ground state.", "Few compounds of Pa have been made, so a missing competing phase is likelier than usual.", "A partly filled 5f shell has several states in r²SCAN, and a calculation can end in one that is up to 0.1 eV per atom above the lowest, with another gap and another ranking of the magnetic orders.", "r²SCAN puts the filled 5f levels of protactinium too high and the empty ones too low, so the real gap may be much wider than r²SCAN's, as it was by 1.5 to 2 eV in our tests of three dioxides.", "With spin–orbit coupling a gap in r²SCAN is usually too narrow, so it needn't be nearer the real one than the gap without.", "r²SCAN can choose the wrong magnetic order, or give one to a crystal that really has none."], "caution": "Some of these results are doubtful; see the notes after them.", "values": {"refractive_index_at_long_wavelengths": 1.51, "electronic_permittivity": 2.28, "refractive_index_at_589_nm": 1.52, "refractive_index_at_589_nm_by_polarisation": {"across c": 1.52, "along c": 1.53}, "birefringence_at_long_wavelengths": 0.01, "birefringence_at_589_nm": 0.01, "abbe_number": 73, "onset_of_direct_absorption_at_1_per_μm_eV": 3.88, "onset_above_band_gap_eV": 0.06, "onset_of_direct_absorption_at_10_per_μm_eV": 6.06, "direct_absorption_at_589_nm_per_μm": 0, "efficiency_of_an_ideal_solar_cell_0.5_μm_thick_by_direct_absorption_percent": 0.1}, "structure": {"cell": {"a": 5.066, "c": 4.92}, "sites": [["Li", "2c", "1/3", "2/3", 0], ["Pa", "1b", 0, 0, 0.5], ["F", "6k", 0.3503, 0, 0.2311]], "relaxed_in": "r²SCAN", "starting_structure": "a calculated one from the Open Quantum Materials Database"}, "ground_state": {"method": "r²SCAN", "program": "dft", "energy_above_hull_meV_per_atom": 0, "magnetic_order": "ferromagnetic", "kind_of_order_is_decided_in_this_method": false}, "notes_on_the_results": {"notes": ["Every transition is moved up by 2.02 eV, which makes the least direct gap 3.81 eV, as in HSE06. That is also its band gap.", "The transition across r²SCAN's least direct gap, at A, is forbidden or nearly so: its Kane energy 2|p|²/m is under 0.01 eV. No transition at that point up to 3.0 eV higher has a mean Kane energy of 1 eV.", "The polarisations' onsets lie close together: their spread, from where one reaches 1 per μm to where all do, is 0.07 eV.", "Up to 11 eV, the mean ε₂, smoothed by 0.1 eV, has peaks of 1.1 at 6.2 eV, 1.7 at 9.8 eV and 1.4 at 10.8 eV.", "The shift exceeds the gap that it corrects, so the strength of the absorption near the edge is uncertain. Where that absorption is strong, the index is uncertain too, even at long wavelengths. In a magnet one shift for all transitions is crude, and those within an ion's own shell, which colour many such crystals, are missing. With Pa, spin–orbit coupling could lower the edge by anything from almost nothing to about 1.2 eV, and no value from this spectrum is corrected for that. If p, d or f levels of Pa form a band edge, spin–orbit coupling mixes them, which can brighten a weak or forbidden transition, though not one that parity forbids. r²SCAN misplaces the f levels of Pa, so the transitions from or to them are unreliable.", "The remaining notes are on the crystal's structure and ground state.", "The ground state's moments on protactinium are the spins alone, without the orbital moments that spin–orbit coupling brings. The real moments on protactinium, and their order, may be quite different, or they may vanish.", "The magnetic order is undecided, since the lowest states are too close to rank with confidence.", "The gap depends on the order: in r²SCAN and on the same k-points, another state, with opposed spins and no net moment, has a gap that is 0.06 eV wider."]}, "run_times": {"this_property": ["HSE06 single point with band energies, 2 runs (9 atoms, 80 k-points, bands at 3 k-points, spin-polarised): 55 s to 1.7 min each on 16 vCPUs (Intel Xeon).", "PBEsol+U single point, 2 runs (9 atoms, 3×3×3 k-mesh, spin-polarised): 4 to 7 s each on 4 vCPUs (Intel Xeon).", "PBEsol+U search for the lowest filling of the orbitals (9 atoms, 3×3×3 k-mesh, spin-polarised, light settings): 13 s on 4 vCPUs (Intel Xeon).", "r²SCAN single point with independent-particle optics, 2 runs (9 atoms, 8×8×8 k-mesh, spin-polarised): 64 s (1 k-point for the optics, 26 empty bands) and 13 min (38 empty bands, k·p interpolation between the k-points) on 4 vCPUs (Intel Xeon).", "Together these used 99 vCPU-minutes."]}}